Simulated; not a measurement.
{"formula": "Cd2SnSiP4", "space_group": "I-4", "property": "point defect", "of": {"defect": "Sb on Sn's site"}, "method": {"name": "HSE06 supercell at one k-point, with the atoms held where r²SCAN left them after a search in PBEsol, and corrected for its size", "program": "VASP 6.6.1, with our DFT code for the band gap and the permittivities, and pydefect 0.10.1 for the correction", "known_error": "Twenty donors' levels were 0.13 eV from measured ones on average, but the eight deeper than 0.1 eV were 0.3 off and the worst 1.2."}, "notes": ["Charges from +1 to −1 were calculated, in a supercell of 48 atoms whose images lie 10.7 Å apart. There, at one mean-value k-point, away from Γ, VASP relaxed ten defect structures with PBEsol, and then, with r²SCAN, the best at each charge that the defect held. A relaxation stops, often at its first step in the second functional, once it is predicted to gain under 4 meV more in the first or 8 meV in the second, and that gain is counted. One that runs out of steps may have up to 50 meV left. The size correction (after Kumagai and Oba) uses a static permittivity of 12.7 to 13.0 by axis.", "VASP then ran HSE06 on three of the defect's structures and on the perfect cell, with the atoms held. Those are the states that were stable in r²SCAN or might become so, and the hybrid hasn't tested any other charge. The valence-band top is the perfect cell's highest level, moved by r²SCAN's step from its k-point to the true top, and the gap of 2.0 eV is HSE06's by our DFT code. These values leave out spin–orbit coupling, which hardly changes the ground state's gap.", "Only the nearest neighbours are listed, so longer bonds may be left out.", "The remaining notes are on the crystal's structure and ground state.", "The gap in r²SCAN is typically 20 to 30% too narrow, by our tests."], "caution": "Some of these results are doubtful; see the notes after them.", "structure": {"cell": {"a": 5.81, "c": 11.054}, "sites": [["Cd", "2a", 0, 0, 0], ["Cd", "2c", 0, 0.5, 0.25], ["Sn", "2b", 0, 0, 0.5], ["Si", "2d", 0, 0.5, 0.75], ["P", "8g", 0.2231, 0.2709, 0.6338]], "relaxed_in": "r²SCAN", "starting_structure": "a calculated one, made by putting other elements into a structure from the Materials Project or the Crystallography Open Database and relaxing it with the learned potential PET-OMat"}, "values": {"host_band_gap_eV": 1.95, "stable_charges": [1, 0, -1], "transition_levels": [{"charges": "+1/0", "above_valence_band_eV": 1.57, "below_conduction_band_eV": 0.38}, {"charges": "0/-1", "above_valence_band_eV": 1.79, "below_conduction_band_eV": 0.16}]}, "ground_state": {"method": "r²SCAN", "program": "our DFT code", "energy_above_hull_meV_per_atom": 4, "magnetic_order": "none"}, "notes_on_the_results": {"notes": ["As the Fermi level rises through the gap, the defect's charge goes from +1 to 0, then −1. (+1/0) lies 1.57 eV above the valence-band top and 0.38 eV below the conduction-band bottom. (0/−1) lies 1.79 eV above the valence-band top and 0.16 eV below the conduction-band bottom.", "Counting from the valence-band top, the study from r²SCAN's energies, in the same gap, has (+1/0) at 1.42 eV; (0/−1) at 1.71 eV.", "At a charge of +1, it has 4 P at 2.52 Å, where Sn had 4 P at 2.52 Å. At a charge of 0, with one unpaired electron and 83% of the atoms' spin on four P and one Sb, it has 4 P at 2.58 to 2.61 Å, where Sn had 4 P at 2.52 Å. At a charge of −1, it has 4 P at 2.59 to 2.70 Å, where Sn had 4 P at 2.52 Å, and lies 0.4 Å off the site.", "The charge 0 is stable by only 0.11 eV, which is within this method's error, so it may not be stable at all."]}, "run_times": {"this_property": ["Our DFT code, r²SCAN single point (8 atoms, 4×4×4 k-mesh): 9 s on 4 vCPUs (AMD EPYC).", "Our DFT code, HSE06 single point with band energies (8 atoms, 4×4×4 k-mesh, bands at 2 k-points): 47 s on 16 vCPUs (AMD EPYC).", "Our DFT code, r²SCAN single point with band energies (8 atoms, 5×5×5 k-mesh, bands at 4 k-points): 9 s on 4 vCPUs (AMD EPYC).", "Our DFT code, r²SCAN DFPT Γ-point phonons, permittivity and Born charges with their ground state (8 atoms, 75 k-points, 7×7×7 k-mesh for the density and further k-points of its own for the field's response): 45 s on 16 vCPUs (AMD EPYC).", "pydefect, finite-size charge corrections, 12 runs: 2 to 3 s each on 4 vCPUs, summing to 35 s.", "Its runs, timed or not, include those on the perfect crystal, and the semilocal search for the defect's structures."]}}